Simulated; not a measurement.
{"step": "CH3NH* → CH3* + NH*", "face": "hexagonal MoSi₂(10-11)", "about": "Part of a network of reactions for the thermal atomic layer deposition of MoSi2 on itself. The slab was cut from the crystal at rev-vdW-DF2's lattice (a = 4.612, c = 6.600 Å), and is 6.8 Å thick, with its lowest 45% of atoms held and Si outermost. In rev-vdW-DF2 it had the lowest surface energy, by only 0.7%, of 24 endings of 6 low-index faces that aren't polar, each in its smallest cell, at chemical potentials midway between those of the film's equilibria with its two neighbouring solids. In rev-vdW-DF2's tests of this slab with Cl, CO and an adatom, a finer k-mesh than the energies' moved an energy of adsorption by up to 0.02 eV (1.5%), a wider cell (where the site was the same) by 0.02 eV (1.3%), and more held layers by 0.03 eV (2.0%), where the percentages are of those energies' mean size. The solid MoSi2 of a cycle's reactions is the usual form, against which this one's static energy is +0.028 eV an atom in rev-vdW-DF2. The film is taken to be this form of the crystal, though it may grow in another, or be amorphous.", "method": "Plane-wave PAW DFT in our DFT code. rev-vdW-DF2 made the structures and vibrations, from starts that learned potentials proposed, and r²SCAN+rVV10, optB88-vdW and RPBE are single points on those structures. optB88-vdW is close kin to rev-vdW-DF2, so their agreement shows little, and RPBE has no dispersion, so it binds large fragments too weakly. A star marks what is adsorbed. Each fragment is alone in its cell on a clean face, where a film that grows is crowded and rough. Energies are electronic, with no zero-point energy unless they say so. The slab is Mo18Si42, with its lowest 27 atoms held, in a cell of 1.07 nm² by 22.5 Å, with a dipole correction. Its k-mesh is 2×2 shifted for structures and 3×3 for energies, which are extrapolated from a Gaussian smearing of 0.2 eV. Each energy had a search for lower electronic states. rev-vdW-DF2's also tested for a magnet, and the other methods have spin only where it found one. Wavenumbers are with the slab held still, so by the reduced mass the stretch of a bond to one of its atoms is too low, by up to about half where that atom is much the lighter. Reactants and products are each at their lowest found, and apart, from runs that aren't among those timed here. Atoms count as bonded within 1.22 times the sum of their covalent radii plus 0.1 Å, and hollows of different stacking aren't told apart.", "search": "The learned potential PET-MAD began 18 scans and 40 guesses with the bonds half made, and refined the lowest, which it also tried at 24 other places. Another learned potential climbed from 32 copies of the lowest tops. DFT tried 4 of the lowest paths, and a lower one may exist. Moves between sites and conformers are taken to be faster than the step. One calculator jumped between all these structures, which is the likely cause of any warning on its trajectory's energy.", "known_errors": ["Against 15 barriers of small molecules on Ru, Rh, Ir and NiAl, derived from measurements (three are those of functionals that match molecular beams, one of them RPBE), the mean absolute error was 0.41 eV (46% of the mean size) in rev-vdW-DF2, 0.50 (55%) in r²SCAN+rVV10, 0.35 (39%) in optB88-vdW and 0.16 (18%) in RPBE. On average rev-vdW-DF2 put the 7 from the gas 0.56 eV (77%) too low, the 5 splittings on the surface 0.29 eV (31%) too low and the 3 recombinations 0.28 eV (22%) too high. In rev-vdW-DF2, 29 differences between them of over 0.2 eV (0.87 on average) were 58% off, and 86% had the right sign. So rev-vdW-DF2 missed our pass mark (0.2 eV and 25%, with differences under 50% off and 85% right in sign). RPBE met it. Trends between faces are barely tested. No measured case had a halogen, a precursor or a large ligand, or was on Mo or a silicide.", "A random 162 steps were searched again on PET-MAD alone, about three times as hard and from another seed. In rev-vdW-DF2 its top was over 0.1 eV lower (about 14% of a typical barrier) in 24, and that much higher in 11. Only 10 of the lower ones were converged saddles that lead to the products, and those were at most 0.5 eV lower.", "As a test of the program alone, VASP made r²SCAN+rVV10 single points on the same structures for 1099 steps of smaller fragments without spin. Its barriers differed from our DFT code's by a mean 0.004 eV (0.6% of their mean size), and by at most 0.03."], "outcome": "The top is a saddle that was converged on DFT's forces, with a negative curvature along its mode. DFT relaxations from its two sides gave the structures before and after it. Those could stop at 0.05 eV/Å, so either may be a shelf and no true minimum.", "top_above_the_reactants_eV": {"rev-vdW-DF2": 2.3, "r²SCAN+rVV10": 2.51, "optB88-vdW": 2.26, "RPBE": 2.33, "range": "0.25 eV, 11% of their mean size (0.25 eV without RPBE)"}, "reaction_energy_eV": {"rev-vdW-DF2": -0.33, "r²SCAN+rVV10": -0.37, "optB88-vdW": -0.35, "RPBE": -0.37, "range": "0.04 eV, 11% of their mean size (0.04 eV without RPBE)", "signs": "agree"}, "rates": {"about": "By transition-state theory, at kT/h over the highest in free energy of the top and the two sides, with no tunnelling, diffusion or count of equivalent paths. Where two fragments meet, a constant is per site, and is to be multiplied by both coverages. The adsorbate's atoms vibrate harmonically on a rigid slab, with imaginary modes and those under 50 cm⁻¹ raised to that, which understates the entropy of what is loosely bound.", "°C": [200, 300, 400], "forward": {"rev-vdW-DF2_zero_point_change_to_the_top_eV": -0.16, "rev-vdW-DF2_prefactor_over_the_top_at_300_°C_per_s": "2.5e+13", "log10_rate_constant_per_s": {"rev-vdW-DF2": [-9.6, -5.5, -2.6], "r²SCAN+rVV10": [-11.8, -7.3, -4.1], "optB88-vdW": [-9.1, -5.1, -2.2], "RPBE": [-9.9, -5.8, -2.8], "range": [2.7, 2.2, 1.9], "range_without_RPBE": [2.7, 2.2, 1.9]}}, "backward": {"rev-vdW-DF2_zero_point_change_to_the_top_eV": -0.05, "rev-vdW-DF2_prefactor_over_the_top_at_300_°C_per_s": "1.0e+13", "log10_rate_constant_per_s": {"rev-vdW-DF2": [-14.5, -9.7, -6.2], "r²SCAN+rVV10": [-17.2, -11.9, -8.1], "optB88-vdW": [-14.3, -9.5, -6.1], "RPBE": [-15.3, -10.3, -6.8], "range": [2.9, 2.4, 2.0], "range_without_RPBE": [2.9, 2.4, 2.0]}}}, "in_rev-vdW-DF2": {"apart": {"CH3NH*": "N to 1 Mo and 1 Si", "CH3*": "C to 1 Si", "NH*": "N to 1 Mo and 2 Si"}, "along_the_path": {"before": {"eV_against_the_top_on_the_structures_mesh": -2.19, "parting_C1–N5_Å": 1.48, "bonded": "N to 1 Mo and 1 Si"}, "top": {"eV_against_the_top_on_the_structures_mesh": 0.0, "parting_C1–N5_Å": 2.25, "bonded": "N to 1 Mo and 1 Si"}, "after": {"eV_against_the_top_on_the_structures_mesh": -2.16, "parting_C1–N5_Å": 3.17, "bonded": "C to 1 Si; N to 1 Mo and 1 Si"}}, "at_the_top": {"bonds_to_the_slab_Å": {"N5–Si(s)": [1.77], "N5–Mo(s)": [2.16]}, "own_bonds_Å": {"C1–H2": 1.09, "C1–H3": 1.09, "C1–H4": 1.09, "N5–H6": 1.02}, "bader_charge_e": -1.0, "bader_charges_e": {"C1": -0.08, "H2": 0.04, "H3": 0.04, "H4": 0.04, "N5": -1.41, "H6": 0.37}, "work_function_eV": {"clean": 5.07, "with_it": 4.58}, "d_band_centre_of_the_bonded_atoms_when_clean_eV": -0.1, "largest_move_of_a_slab_atom_Å": 0.45, "wavenumbers_cm-1": "494i 116 138 180 243 366 541 644 700 747 876 991 1364 1395 2984 3107 3147 3400", "structure_Å": "C1 0.00 0.00 1.76; H2 0.77 0.76 1.90; H3 -0.85 0.03 2.44; H4 0.42 -1.00 1.62; N5 -0.96 1.67 0.59; H6 -0.89 2.22 1.46; Mo(s) -0.09 2.64 -1.14; Si(s) -2.58 1.19 0.08"}}, "run_times": ["a search for a fragment's poses with the learned potential PET-MAD (66 atoms): 175 s on 16 vCPUs (Intel Xeon).", "a search for a step's saddles with the learned potential PET-MAD (66 atoms): 664 s on 16 vCPUs (AMD EPYC).", "rev-vdW-DF2 search for a saddle and its ends in our DFT code, with the learned potential PET-MAD choosing the steps, 2 runs (66 atoms): 385 to 622 s each on 16 vCPUs (AMD EPYC).", "rev-vdW-DF2 relaxation of a slab in our DFT code (60 atoms): 35 s on 16 vCPUs (Intel Xeon).", "rev-vdW-DF2 single point on a slab in our DFT code, with a search for lower electronic states, 3 runs (60 to 66 atoms): 17 to 247 s each on 16 vCPUs (AMD EPYC, Intel Xeon).", "r²SCAN+rVV10 single point on a slab in our DFT code, with a search for lower electronic states, 2 runs (60 to 66 atoms): 61 to 84 s each on 16 vCPUs (AMD EPYC).", "optB88-vdW single point on a slab in our DFT code, with a search for lower electronic states, 2 runs (60 to 66 atoms): 40 to 101 s each on 16 vCPUs (AMD EPYC, Intel Xeon).", "RPBE single point on a slab in our DFT code, with a search for lower electronic states, 2 runs (60 to 66 atoms): 34 to 39 s each on 16 vCPUs (Intel Xeon).", "searches for saddles and their ends with a learned potential, and not DFT (66 atoms): 64 s on one shared H100.", "rev-vdW-DF2 force constants of an adsorbate by finite differences in our DFT code (66 atoms): 256 s on 16 vCPUs (AMD EPYC)."]}